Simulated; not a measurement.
{"formula": "SrCaGe", "space_group": "Pnma", "property": "dielectric response", "method": {"name": "r²SCAN perturbation theory, at 0 K", "program": "dft", "known_error": "In our tests against measurements, in r²SCAN, electronic permittivities of main-group and closed-shell compounds were typically 4% too high (65 crystals), and static ones from 20 to 40 were 16% off (20, mostly measured at room temperature)."}, "notes": ["In our tests on crystals that have gaps under 1.5 eV and no Pb or Bi, the electronic permittivity was up to 40% off.", "The indices and the reflectance, at normal incidence, hold well below the gap and above the vibrations, and the polarisability is by Clausius and Mossotti's relation. A single permittivity is a mean over directions, and the single index and the reflectance follow from the mean electronic permittivity. The principal indices are listed lowest first, and the birefringence is their spread.", "Tensors have x along a and y in the plane of a and b, and a Born tensor is that of the atom at its site's listed position, with a row for each direction of the field.", "The listed frequencies are harmonic, at Γ and transverse, with each degenerate set given once. Stability away from Γ wasn't calculated."], "caution": "Some of these results are doubtful; see the notes after them.", "values": {"static_permittivity": 24.4, "electronic_permittivity": 12.4, "ionic_permittivity": 12.0, "refractive_index": 3.52, "principal_refractive_indices": [3.496, 3.515, 3.554], "birefringence": 0.058, "reflectance_below_the_gap": 0.311, "electronic_polarisability_Å3_per_formula_unit": 17.3, "static_permittivity_tensor": [[24.8, 0, 0], [0, 25.5, 0], [0, 0, 22.8]], "electronic_permittivity_tensor": [[12.6, 0, 0], [0, 12.4, 0], [0, 0, 12.2]], "born_charges_e": [{"site": "Sr", "mean": 2.2, "tensor": [[2.11, 0, 0.05], [0, 2.36, 0], [0.09, 0, 2.13]]}, {"site": "Ca", "mean": 1.62, "tensor": [[1.67, 0, -0.02], [0, 1.53, 0], [-0.01, 0, 1.67]]}, {"site": "Ge", "mean": -3.82, "tensor": [[-3.79, 0, 0.03], [0, -3.89, 0], [-0.2, 0, -3.8]]}], "infrared_active_frequencies_cm-1": [71, 80, 98, 106, 110, 127, 139, 160, 173, 186, 192, 193], "permittivity_that_each_adds": [0.54, 0.68, 3.71, 2.48, 1.31, 0.85, 0.18, 0.78, 0.22, 0.68, 0.46, 0.08], "other_optical_frequencies_cm-1": [73, 75, 78, 89, 89, 90, 91, 100, 100, 110, 112, 118, 128, 147, 164, 177, 184, 188, 195, 200, 203], "highest_polar_longitudinal_frequency_cm-1": 209}, "structure": {"cell": {"a": 8.123, "b": 4.95, "c": 9.11}, "sites": [["Sr", "4c", 0.0216, 0.25, 0.1789], ["Ca", "4c", 0.1474, 0.25, 0.5748], ["Ge", "4c", 0.2681, 0.25, 0.8953]], "relaxed_in": "r²SCAN", "starting_structure": "a measured one from the Crystallography Open Database"}, "ground_state": {"method": "r²SCAN", "program": "dft", "energy_above_hull_meV_per_atom": 0, "magnetic_order": "none"}, "notes_on_the_results": {"notes": ["The k-mesh may be coarse for the vibrations. It wasn't refined further, since a small error in their forces would change the static permittivity by under 4%.", "The least direct gap is only 0.76 eV in r²SCAN, whose gaps are usually too narrow, so the electronic permittivity and the figures that follow from it may be too large. In our tests r²SCAN's ε∞ was 7% above measurement in GaAs, but 29% in Cu₂O, whose band edge has d states.", "Of the 12.0 that the ions add to the mean permittivity, 3.71 comes from the vibration at 98 cm⁻¹ (kinetic energy 52% Sr and 45% Ge), 2.48 from that at 106 cm⁻¹ (51% Sr and 42% Ge) and 1.31 from that at 110 cm⁻¹ (67% Ge and 29% Sr). The lowest vibration that adds 0.1 or more is at 71 cm⁻¹ (87% Sr), and adds 0.54. The polar vibrations' mean frequency, weighted by what each adds and taken over inverse squares, is 106 cm⁻¹.", "The lowest optical vibration's kinetic energy is 87% Sr, and the highest one's 88% Ca.", "The structure's symmetry forbids piezoelectricity.", "The remaining notes are on the crystal's structure and ground state.", "At its size, the gap in r²SCAN is typically 20 to 40% too narrow, by our tests, and can be under half the real one."]}, "run_times": {"this_property": ["r²SCAN DFPT Γ-point phonons, permittivity and Born charges with their ground state (12 atoms, 108 k-points, 500-point k-mesh for the density and further k-points of its own for the field's response): 3.7 min on 16 vCPUs (AMD EPYC)."]}}